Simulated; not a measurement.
{"formula": "Li2In(HPO4)(PO4)", "space_group": "P2_1", "property": "refractive index and optical absorption", "method": {"name": "r²SCAN by independent particles, moved to HSE06's gap, without excitons, local fields, phonons or spin–orbit coupling", "program": "dft", "known_error": "In our tests on 54 crystals with direct gaps over 1.2 eV, it missed the refractive index measured below the gap by 3% on average, while Abbe numbers were about a quarter too high, and absorption near the edge was often only half the measured."}, "notes": ["The onsets share the error of HSE06's gap. In our tests on 19 crystals other than halides to which it gave over 6 eV, HSE06 missed the measured gap, mostly an edge of absorption, by 0.65 eV on average, and was usually too narrow.", "The remaining notes are on the crystal's structure and ground state.", "The gap in r²SCAN is typically 20 to 30% too narrow, by our tests."], "values": {"refractive_index_at_long_wavelengths": 1.62, "electronic_permittivity": 2.62, "refractive_index_at_589_nm": 1.63, "refractive_index_at_589_nm_by_polarisation": {"at 32° from a": 1.62, "along b": 1.63, "at 45° from c": 1.64}, "birefringence_at_long_wavelengths": 0.015, "birefringence_at_589_nm": 0.016, "abbe_number": 73, "onset_of_direct_absorption_at_1_per_μm_eV": 6.92, "onset_above_band_gap_eV": 0.78, "onset_of_direct_absorption_at_10_per_μm_eV": 7.36, "direct_absorption_at_589_nm_per_μm": 0, "efficiency_of_an_ideal_solar_cell_0.5_μm_thick_by_direct_absorption_percent": 0.0}, "structure": {"cell": {"a": 4.824, "b": 8.247, "c": 7.757, "beta": 103.22}, "sites": [["Li", "2a", 0.1265, 0, 0.0936], ["Li", "2a", 0.3574, 0.7315, 0.4129], ["In", "2a", 0.2456, 0.3661, 0.2537], ["H", "2a", 0.2822, 0.348, 0.7624], ["P", "2a", 0.1133, 0.0165, 0.4759], ["P", "2a", 0.3906, 0.7111, 0.0189], ["O", "2a", 0.0102, 0.4339, 0.702], ["O", "2a", 0.113, 0.5469, 0.4152], ["O", "2a", 0.1645, 0.8307, 0.9239], ["O", "2a", 0.2504, 0.1787, 0.4438], ["O", "2a", 0.2562, 0.5518, 0.0574], ["O", "2a", 0.3401, 0.9014, 0.5833], ["O", "2a", 0.3799, 0.1852, 0.0856], ["O", "2a", 0.4789, 0.2899, 0.7951]], "relaxed_in": "r²SCAN", "starting_structure": "a calculated one from the Materials Project"}, "ground_state": {"method": "r²SCAN", "program": "dft", "energy_above_hull_meV_per_atom": 0, "magnetic_order": "none"}, "notes_on_the_results": {"notes": ["Every transition is moved up by 1.18 eV, which makes the least direct gap 6.17 eV, as in HSE06. The band gap in HSE06 is 6.14 eV, and without phonons nothing is absorbed between the two.", "The transition across r²SCAN's least direct gap, at Γ, is forbidden or nearly so: its Kane energy 2|p|²/m is under 0.01 eV. The first transition at that point whose mean Kane energy is 1 eV or more lies 1.35 eV higher.", "Direct absorption that is under 1 per μm, but can still matter in a thick piece, begins at the least direct gap of 6.17 eV.", "Some polarisation reaches 1 per μm at 6.85 eV, and at 6.98 eV all of them do, a spread of 0.13 eV. The first polarisation lies at 7° from c and the last along b, 90° apart.", "Up to 13 eV, the mean ε₂, smoothed by 0.1 eV, has peaks of 1.3 at 7.9 eV and 3.2 at 12.3 eV."]}, "run_times": {"this_property": ["HSE06 single point with band energies (28 atoms, 20 k-points, bands at 7 k-points): 23 s on 16 vCPUs (AMD EPYC 9R45).", "r²SCAN single point with independent-particle optics (28 atoms, 60 k-points, 30-point k-mesh for the optics, 149 bands, k·p interpolation between the k-points): 3.2 min on 4 vCPUs (Intel Xeon).", "r²SCAN single point with independent-particle optics (28 atoms, 60 k-points, 1 k-point for the optics, 48 empty bands): 1.9 min on 4 vCPUs (Intel Xeon).", "Together these used 27 vCPU-minutes."]}}